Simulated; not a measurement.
{"formula": "Gd3(SeO3)4F", "space_group": "P6_3mc", "property": "relaxed structure and formation energy", "method": {"name": "r²SCAN", "program": "dft", "known_error": "On oxides and halides in our tests, it missed measured formation enthalpies by 0.07 eV per atom and volumes by 1% on average. Its competing phases and elements may have used any of our builds. Put on one zero, their energies agreed within 0.13 meV per atom in nine of ten, but about one magnetic run in fifty ended in another state."}, "notes": ["The hull is built from a list of measured and predicted phases of these elements, in the same method. Most of those were relaxed by a learned potential and then loosely by DFT, which in a few left the potential's cell as it was.", "A label such as Se1 counts that element's sites, in the structure's order.", "Our list of phases has no other structure of this formula, so none was compared.", "The gap in r²SCAN is typically 20 to 30% too narrow, by our tests.", "r²SCAN can choose the wrong magnetic order, or give one to a crystal that really has none."], "caution": "Some of these results are doubtful; see the notes after them.", "values": {"formation_energy_eV_per_atom": -2.169, "energy_above_hull_meV_per_atom": 0, "cohesive_energy_eV_per_atom": 5.03, "band_gap_eV": 4.34, "gap_is_direct": false, "least_direct_gap_eV": 4.43, "density_g_per_cm3": 5.06, "volume_Å3_per_atom": 16.39, "magnetic_order": "ferromagnetic", "kind_of_order_is_decided_in_this_method": false, "net_moment_μB_per_formula_unit": 21.0, "dimensions_of_bonding": 3, "is_polar": true, "nearest_neighbours_Å": {"Se–O": 1.69, "Gd–F": 2.36}, "neighbours": {"Gd": "1 F at 2.36 Å and 8 O at 2.37 to 2.55 Å", "Se1 and Se2": "3 O at 1.69 to 1.71 Å [SeO₃ trigonal pyramid]", "O1, O2 and O3": "1 Se at 1.69 to 1.71 Å and 2 Gd at 2.37 to 2.55 Å", "F": "3 Gd at 2.36 Å"}, "shortest_distances_of_other_pairs_Å": {"Gd–Gd": 3.72}, "lowest_mixture_of_other_formulas": [{"formula": "Gd2(SeO3)3", "space_group": "P-1", "share_of_atoms": 0.7, "formation_energy_eV_per_atom": -1.996, "structure_is_by_analogy": true}, {"formula": "Gd(SeO3)F", "space_group": "P2_1/c", "share_of_atoms": 0.3, "formation_energy_eV_per_atom": -2.535, "structure_is_by_analogy": true}], "energy_above_that_mixture_meV_per_atom": -11}, "structure": {"cell": {"a": 10.463, "c": 6.916}, "sites": [["Gd", "6c", 0.4624, 0.5376, 0], ["Se", "2b", "1/3", "2/3", 0.4334], ["Se", "6c", 0.1556, 0.8444, 0.769], ["O", "6c", 0.1831, 0.8169, 0.004], ["O", "6c", 0.4177, 0.5823, 0.3224], ["O", "12d", 0.0821, 0.4156, 0.697], ["F", "2b", "1/3", "2/3", 0.9517]], "relaxed_in": "r²SCAN", "before_relaxation": {"source": "a calculated one from the Materials Project", "space_group": "P6_3mc", "cell": {"a": 10.457, "c": 6.908}, "sites": [["Gd", "6c", 0.4624, 0.5376, 0], ["Se", "2b", "1/3", "2/3", 0.4346], ["Se", "6c", 0.155, 0.845, 0.7685], ["O", "6c", 0.1826, 0.8174, 0.0046], ["O", "6c", 0.4179, 0.5821, 0.3227], ["O", "12d", 0.082, 0.4155, 0.6967], ["F", "2b", "1/3", "2/3", 0.9524]]}}, "notes_on_the_results": {"notes": ["A learned potential took the relaxation's first steps, and DFT finished it. Its relaxation looked for no distortion of lower symmetry, except any that an order of spins or orbitals brings. A separate calculation of its harmonic phonons, in the same method, gave an imaginary mode. That may mean that the crystal would distort at 0 K, but in a metal or a magnet it can also be only an error of that calculation. These values are for the structure as given.", "The lowest orders that were compared lie within 1 meV per magnetic atom of each other, so in this method the crystal would order only below about 10 K, if at all, unless other pairs of spins couple more strongly.", "Through its 8 O and 1 F, Gd shares faces with 2 Gd, edges with 2 Gd and 2 Se, and corners with 4 Se. Through its 3 O, Se1 shares corners with 6 Gd. Through its 3 O, Se2 shares edges with 2 Gd, and corners with 2 Gd.", "The formation energy is relative to ferromagnetic hcp Gd, trigonal Se, O₂ molecules and F₂ molecules.", "The relaxed crystal is itself among the listed phases, one from the Materials Project, and the Materials Project or the COD lists a sample in its space group.", "The magnetic order is undecided, since the lowest states are too close to rank with confidence.", "The band gap runs from the top of the valence bands at Γ in the majority spin to the bottom of the conduction bands at a point near k = (0, 0, 0.42) in the other. The least direct gap within one spin lies at Γ. Here k is in the reciprocal axes of the conventional cell."]}, "run_times": {"relaxation_and_ground_state": ["The learned potential PET-OMat, first guess at the structure, which DFT may not use (40 atoms): 14 s on 4 vCPUs (AMD EPYC).", "r²SCAN single point, 17 runs (spin-polarised): from 25 s (40 atoms, 36 k-points, light settings) to 2.5 min (40 atoms, 96 k-points) on 16 vCPUs (AMD EPYC), summing to 15 min.", "r²SCAN relaxation (40 atoms, 36 k-points, spin-polarised, 5 steps): 54 s on 16 vCPUs (AMD EPYC).", "r²SCAN single point with band energies, 3 runs (40 atoms, 96 k-points, spin-polarised): from 54 s (bands at 6 k-points) to 91 s (bands at 25 k-points) on 16 vCPUs (AMD EPYC), summing to 3.4 min.", "Together these used 5.2 vCPU-hours."]}}